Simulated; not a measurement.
{"material": "Zr₂Pd on diamond(001)", "family": "contacts to diamond", "design": {"semiconductor": "diamond", "face": "(001)", "contact": "Zr2Pd", "termination": null}, "name": "Zr₂Pd on diamond(001)", "semiconductor": "diamond", "semiconductor_face": "(001)", "contact": "Zr2Pd", "contact_structure": "relaxed from COD 1522408", "contact_space_group": "I4/mmm", "spin": "none, so any magnetic order is left out", "terminating_element": null, "segregated_element": null, "method": "Periodic cells of alternating semiconductor and contact, each with two interfaces and its own orientation of the contact, which takes the strain. The learned potential PET-MAD chose each cell's endings and arrangement. Our DFT code then relaxed all but the semiconductor's middle in r²SCAN (PAW, 480 eV). A barrier joins r²SCAN's Fermi level to the bulk's HSE06 band edges through the electrostatic potential in that middle, with spin–orbit coupling in the valence edge. It and the interface energy are means of the cell's two interfaces. The interface energy is against the bulk semiconductor and the strained contact, whose strain energy is the learned potential's, at the chemical potentials given, which are in the middle of any range that is left free, and against the pure element for any added atoms. That with no reservoir has each cell at the potentials that favour it least, of those that the two crystals allow. A relaxation has settled once its forces are under 0.12 eV/Å and the next step promises under 0.03 eV, or once they are under 0.35 eV/Å and two steps have gained under 0.03 eV.", "check_against_measurements": {"summary": "This method failed its comparison with measurements on such contacts. Against published hole barriers of 38 contacts on bare or terminated diamond, it was 0.62 eV off (root mean square), and 0.31 eV too high on average. The difference between two contacts or terminations was 0.66 eV off, which ties with the 0.67 eV of predicting none. Compounds and interface energies are unchecked. That comparison came before terminated faces were made to keep their order, and a rerun of most of those cases was no better. The calculated gap is 5.30 eV, against a measured 5.47 (as quoted by Baumann and Nemanich, Journal of Applied Physics 83, 2072, 1998). So these values are this method's, and aren't known to be a real contact's.", "properties": {}}, "notes": ["every interface is clean and at 0 K; the search lets the outer 3 to 4 Å of each crystal mix, which for a reactive metal can take up most or all of the contact, as that may be only 11 Å thick", "the search is short and can miss the lowest arrangement, and the barriers have no image lowering or band bending", "the k-mesh is shifted to leave out the zone's centre, so states at a band's very edge aren't sampled; a negative barrier means that the Fermi level lies in the band, and its size is rough", "VASP supplied the band edges' small steps from the k-mesh to the true extrema, and the spin–orbit shift"], "electron_barrier_eV": 3.68, "hole_barrier_eV": 1.62, "hse06_band_gap_eV": 5.3, "interface_energy_J_per_m2": 2.45, "interface_energy_with_no_reservoir_J_per_m2": 2.5, "values_are": "means over the cells", "cells_without_a_result": 0, "barrier_standard_error_eV": 0.1, "barrier_standard_error_is": "from the 0.14 eV by which such a contact's cells usually scatter", "chemical_potentials_against_the_elements_eV": {"C": 0.0, "Zr": -0.38, "Pd": -0.75}, "cells": [{"contact_face": "(001)", "contact_strains_percent": [1.3, 1.3], "area_angstrom2": 57.1, "formula": "C189Pd15Zr32", "electron_barrier_eV": 3.68, "hole_barrier_eV": 1.62, "interface_energy_J_per_m2": 2.57, "k_mesh": [4, 4, 1], "largest_force_eV_per_angstrom": 0.233, "relaxation_settled": true, "thickest_mixed_layer_angstrom": 0.0, "contact_atoms": 47, "contact_atoms_over_3.6_angstrom_from_the_semiconductors": 33, "structure_from_the_learned_potential": {"lattice_angstrom": [[7.553, 0.0, 0.0], [0.0, 7.553, 0.0], [1.23, -0.313, 35.448]], "species": ["Pd", "Pd", "Pd", "Pd", "Pd", "Zr", "Zr", "Zr", "Zr", "Zr", "Zr", "C", "C", "C", "C", "C", "C", "C", "C", "C", "C", "C", "C", "C", "C", "C", "C", "C", "C", "C", "C", "C", "C", "C", "C", "C", "C", "C", "C", "C", "C", "C", "C", "C", "C", "C", "C", "C", "C", "C", "C", "C", "C", "C", "C", "C", "C", "C", "C", "C", "C", "C", "C", "C", "C", "C", "C", "C", "C", "C", "C", "C", "C", "C", "C", "C", "C", "C", "C", "C", "C", "C", "C", "C", "C", "C", "C", "C", "C", "C", "C", "C", "C", "C", "C", "C", "C", "C", "C", "C", "C", "C", "C", "C", "C", "C", "C", "C", "C", "C", "C", "C", "C", "C", "C", "C", "C", "C", "C", "C", "C", "C", "C", "C", "C", "C", "C", "C", "C", "C", "C", "C", "C", "C", "C", "C", "C", "C", "C", "C", "C", "C", "C", "C", "C", "C", "C", "C", "C", "C", "C", "C", "C", "C", "C", "C", "C", "C", "C", "C", "C", "C", "C", "C", "C", "C", "C", "C", "C", "C", "C", "C", "C", "C", "C", "C", "C", "C", "C", "C", "C", "C", "C", "C", "C", "C", "C", "C", "C", "C", "C", "C", "C", "C", "C", "C", "C", "C", "C", "C", "Zr", "Zr", "Zr", "Zr", "Zr", "Zr", "Pd", "Pd", "Pd", "Pd", "Pd", "Zr", "Zr", "Zr", "Zr", "Zr", "Zr", "Zr", "Zr", "Zr", "Zr", "Pd", "Pd", "Pd", "Pd", "Pd", "Zr", "Zr", "Zr", "Zr", "Zr", "Zr", "Zr", "Zr", "Zr", "Zr"], "cartesian_positions_angstrom": [[4.549, 1.551, -12.666], [3.21, 4.425, -12.604], [0.556, 3.1, -12.573], [6.362, 5.94, -12.467], [2.035, 7.648, -12.422], [6.209, 2.536, -10.766], [2.569, 2.472, -10.643], [0.462, 4.886, -10.303], [0.368, 0.17, -10.273], [4.633, 4.889, -10.304], [4.623, 0.115, -10.28], [6.307, 6.3, -9.052], [6.316, 3.81, -8.976], [6.287, 1.236, -8.975], [1.717, 6.296, -8.84], [3.318, 6.29, -8.838], [1.734, 3.737, -8.773], [1.726, 1.276, -8.776], [3.321, 3.744, -8.773], [3.318, 1.268, -8.767], [6.301, 0.004, -8.12], [6.302, 5.043, -8.13], [6.292, 2.514, -8.129], [1.347, -0.008, -7.989], [1.354, 5.037, -7.996], [3.69, 7.54, -7.984], [3.684, 5.039, -7.993], [1.359, 2.507, -7.949], [3.678, 2.511, -7.95], [0.023, 2.517, -7.18], [0.025, 7.548, -7.159], [0.026, 5.037, -7.166], [5.013, 2.519, -7.175], [5.015, 5.03, -7.166], [5.019, 7.544, -7.158], [2.518, 7.548, -7.002], [2.519, 5.039, -7.001], [2.519, 2.515, -6.964], [0.005, 1.254, -6.269], [0.005, 3.773, -6.265], [0.01, 6.29, -6.269], [5.034, 3.776, -6.259], [5.027, 1.254, -6.266], [5.038, 6.284, -6.27], [2.522, 1.251, -6.142], [2.519, 3.78, -6.141], [2.521, 6.294, -6.154], [6.293, 1.255, -5.373], [6.297, 3.777, -5.366], [6.3, 6.302, -5.372], [3.795, 1.252, -5.316], [1.244, 3.78, -5.317], [3.793, 3.778, -5.31], [3.799, 6.298, -5.325], [1.247, 6.299, -5.324], [1.245, 1.249, -5.32], [6.291, 2.515, -4.47], [6.295, -0.002, -4.465], [6.291, 5.042, -4.474], [1.241, 2.513, -4.442], [3.797, 5.042, -4.438], [3.794, 2.511, -4.437], [1.242, -0.002, -4.434], [3.792, -0.001, -4.436], [1.245, 5.039, -4.443], [0.0, 0.0, -3.561], [0.0, 2.518, -3.561], [0.0, 5.036, -3.561], [2.518, 0.0, -3.561], [2.518, 2.518, -3.561], [2.518, 5.036, -3.561], [5.036, 0.0, -3.561], [5.036, 2.518, -3.561], [5.036, 5.036, -3.561], [0.0, 1.259, -2.67], [0.0, 3.777, -2.67], [0.0, 6.294, -2.67], [2.518, 1.259, -2.67], [2.518, 3.777, -2.67], [2.518, 6.294, -2.67], [5.036, 1.259, -2.67], [5.036, 3.777, -2.67], [5.036, 6.294, -2.67], [1.259, 6.294, -1.78], [1.259, 1.259, -1.78], [1.259, 3.777, -1.78], [3.777, 6.294, -1.78], [3.777, 1.259, -1.78], [3.777, 3.777, -1.78], [6.294, 6.294, -1.78], [6.294, 1.259, -1.78], [6.294, 3.777, -1.78], [1.259, 7.553, -0.89], [1.259, 2.518, -0.89], [1.259, 5.036, -0.89], [3.777, 7.553, -0.89], [3.777, 2.518, -0.89], [3.777, 5.036, -0.89], [6.294, 7.553, -0.89], [6.294, 2.518, -0.89], [6.294, 5.036, -0.89], [2.518, 5.036, 0.0], [2.518, 0.0, 0.0], [2.518, 2.518, 0.0], [5.036, 5.036, 0.0], [5.036, 0.0, 0.0], [5.036, 2.518, 0.0], [7.553, 5.036, 0.0], [7.553, 0.0, 0.0], [7.553, 2.518, 0.0], [2.518, 6.294, 0.89], [2.518, 1.259, 0.89], [2.518, 3.777, 0.89], [5.036, 6.294, 0.89], [5.036, 1.259, 0.89], [5.036, 3.777, 0.89], [7.553, 6.294, 0.89], [7.553, 1.259, 0.89], [7.553, 3.777, 0.89], [3.777, 3.777, 1.78], [3.777, 6.294, 1.78], [3.777, 1.259, 1.78], [6.294, 3.777, 1.78], [6.294, 6.294, 1.78], [6.294, 1.259, 1.78], [1.259, 3.777, 1.78], [1.259, 6.294, 1.78], [1.259, 1.259, 1.78], [3.777, 5.036, 2.67], [3.777, 7.553, 2.67], [3.777, 2.518, 2.67], [6.294, 5.036, 2.67], [6.294, 7.553, 2.67], [6.294, 2.518, 2.67], [1.259, 5.036, 2.67], [1.259, 7.553, 2.67], [1.259, 2.518, 2.67], [5.036, 2.518, 3.561], [5.036, 5.036, 3.561], [5.036, 0.0, 3.561], [7.553, 2.518, 3.561], [7.553, 5.036, 3.561], [7.553, 0.0, 3.561], [2.518, 2.518, 3.561], [2.518, 5.036, 3.561], [2.518, 0.0, 3.561], [-0.005, 3.764, 4.441], [7.551, 6.305, 4.438], [5.032, 3.762, 4.438], [2.516, 6.312, 4.441], [5.035, 6.309, 4.438], [2.517, 3.759, 4.442], [5.03, 1.259, 4.473], [2.519, 1.259, 4.475], [7.547, 1.26, 4.475], [3.779, 6.308, 5.32], [1.254, 3.757, 5.319], [6.288, 3.761, 5.323], [3.779, 3.765, 5.327], [6.293, 6.303, 5.319], [1.253, 6.308, 5.322], [3.776, 1.254, 5.383], [6.287, 1.258, 5.382], [1.256, 1.259, 5.377], [1.25, 5.031, 6.146], [3.778, 5.039, 6.154], [6.286, 5.035, 6.164], [3.773, 2.518, 6.273], [3.774, -0.008, 6.278], [6.281, 2.526, 6.275], [6.292, 7.537, 6.268], [1.257, 2.519, 6.274], [1.254, 7.549, 6.273], [2.513, 5.036, 6.972], [7.544, 5.036, 7.003], [5.031, 5.038, 7.014], [5.032, 2.54, 7.18], [5.042, 7.528, 7.171], [7.543, 7.526, 7.17], [7.541, 2.543, 7.168], [2.517, 2.545, 7.191], [2.512, 7.524, 7.19], [2.506, 3.879, 7.963], [2.516, 6.191, 7.965], [5.028, 3.87, 8.004], [7.538, 3.872, 7.999], [7.537, 6.198, 8.004], [5.035, 6.203, 8.006], [5.035, 1.25, 8.138], [-0.004, 1.257, 8.131], [2.523, 1.258, 8.141], [1.266, 4.243, 8.782], [3.738, 4.24, 8.787], [3.744, 5.822, 8.794], [1.278, 5.834, 8.785], [6.282, 4.233, 8.848], [6.285, 5.834, 8.855], [3.811, 1.241, 8.994], [1.235, 1.268, 8.98], [6.292, 1.251, 9.063], [0.116, 2.928, 10.287], [4.885, 2.92, 10.31], [0.17, 7.19, 10.287], [4.883, 7.107, 10.314], [2.475, 4.991, 10.657], [2.53, 1.346, 10.779], [7.671, 5.519, 12.453], [5.944, 1.181, 12.488], [3.116, 7.0, 12.599], [4.423, 4.333, 12.623], [1.555, 2.993, 12.684], [0.776, 0.456, 13.866], [5.389, 6.485, 14.026], [2.263, 5.011, 14.24], [6.738, 3.426, 13.982], [3.783, 1.95, 14.008], [1.502, 2.678, 16.047], [6.07, 1.202, 16.036], [3.041, 7.278, 16.06], [7.547, 5.744, 16.072], [4.565, 4.214, 16.094], [2.242, 4.997, 17.701], [6.832, 3.439, 17.734], [3.79, 1.939, 17.763], [0.747, 0.455, 17.731], [5.345, 6.532, 17.73], [1.502, 2.718, 19.4], [6.089, 1.179, 19.42], [3.021, 7.22, 19.379], [7.576, 5.748, 19.423], [4.557, 4.251, 19.369], [2.284, 5.065, 21.432], [6.823, 3.463, 21.448], [3.76, 1.938, 21.223], [0.765, 0.454, 21.59], [5.345, 6.421, 21.47]]}, "structure_relaxed_in_r2scan": {"lattice_angstrom": [[7.553, 0.0, 0.0], [0.0, 7.553, 0.0], [1.347, -0.317, 35.338]], "species": ["Pd", "Pd", "Pd", "Pd", "Pd", "Zr", "Zr", "Zr", "Zr", "Zr", "Zr", "C", "C", "C", "C", "C", "C", "C", "C", "C", "C", "C", "C", "C", "C", "C", "C", "C", "C", "C", "C", "C", "C", "C", "C", "C", "C", "C", "C", "C", "C", "C", "C", "C", "C", "C", "C", "C", "C", "C", "C", "C", "C", "C", "C", "C", "C", "C", "C", "C", "C", "C", "C", "C", "C", "C", "C", "C", "C", "C", "C", "C", "C", "C", "C", "C", "C", "C", "C", "C", "C", "C", "C", "C", "C", "C", "C", "C", "C", "C", "C", "C", "C", "C", "C", "C", "C", "C", "C", "C", "C", "C", "C", "C", "C", "C", "C", "C", "C", "C", "C", "C", "C", "C", "C", "C", "C", "C", "C", "C", "C", "C", "C", "C", "C", "C", "C", "C", "C", "C", "C", "C", "C", "C", "C", "C", "C", "C", "C", "C", "C", "C", "C", "C", "C", "C", "C", "C", "C", "C", "C", "C", "C", "C", "C", "C", "C", "C", "C", "C", "C", "C", "C", "C", "C", "C", "C", "C", "C", "C", "C", "C", "C", "C", "C", "C", "C", "C", "C", "C", "C", "C", "C", "C", "C", "C", "C", "C", "C", "C", "C", "C", "C", "C", "C", "C", "C", "C", "C", "C", "Zr", "Zr", "Zr", "Zr", "Zr", "Zr", "Pd", "Pd", "Pd", "Pd", "Pd", "Zr", "Zr", "Zr", "Zr", "Zr", "Zr", "Zr", "Zr", "Zr", "Zr", "Pd", "Pd", "Pd", "Pd", "Pd", "Zr", "Zr", "Zr", "Zr", "Zr", "Zr", "Zr", "Zr", "Zr", "Zr"], "cartesian_positions_angstrom": [[4.415, 1.631, -12.661], [3.102, 4.507, -12.561], [0.495, 3.121, -12.591], [6.286, 5.962, -12.496], [1.894, 7.754, -12.508], [6.147, 2.501, -10.839], [2.525, 2.494, -10.619], [0.44, 4.891, -10.332], [0.34, 0.175, -10.263], [4.655, 4.889, -10.293], [4.62, 0.1, -10.323], [6.302, 6.298, -9.051], [6.308, 3.81, -9.012], [6.297, 1.25, -8.996], [1.703, 6.295, -8.854], [3.317, 6.29, -8.846], [1.713, 3.754, -8.794], [1.705, 1.281, -8.789], [3.315, 3.75, -8.791], [3.313, 1.269, -8.797], [6.301, -0.005, -8.121], [6.301, 5.048, -8.122], [6.29, 2.526, -8.146], [1.356, -0.006, -7.986], [1.353, 5.042, -7.99], [3.678, 7.547, -7.991], [3.677, 5.034, -7.99], [1.352, 2.518, -7.972], [3.678, 2.512, -7.976], [0.018, 2.523, -7.198], [0.017, 7.554, -7.175], [0.018, 5.038, -7.179], [5.013, 2.524, -7.202], [5.019, 5.046, -7.185], [5.017, 7.552, -7.185], [2.518, 7.548, -7.007], [2.518, 5.038, -7.009], [2.516, 2.516, -6.99], [0.004, 1.266, -6.278], [0.003, 3.777, -6.277], [0.011, 6.294, -6.275], [5.034, 3.781, -6.284], [5.035, 1.265, -6.284], [5.029, 6.298, -6.28], [2.515, 1.256, -6.154], [2.517, 3.778, -6.154], [2.521, 6.293, -6.16], [6.294, 1.255, -5.379], [6.294, 3.777, -5.378], [6.295, 6.292, -5.385], [3.793, 1.253, -5.33], [1.242, 3.775, -5.323], [3.795, 3.781, -5.328], [3.795, 6.294, -5.324], [1.247, 6.293, -5.324], [1.242, 1.258, -5.323], [6.295, 2.515, -4.473], [6.295, -0.006, -4.474], [6.295, 5.038, -4.473], [1.245, 2.517, -4.44], [3.79, 5.036, -4.441], [3.791, 2.516, -4.448], [1.245, -0.001, -4.441], [3.791, -0.002, -4.441], [1.245, 5.035, -4.441], [0.0, 0.0, -3.561], [0.0, 2.518, -3.561], [0.0, 5.036, -3.561], [2.518, 0.0, -3.561], [2.518, 2.518, -3.561], [2.518, 5.036, -3.561], [5.036, 0.0, -3.561], [5.036, 2.518, -3.561], [5.036, 5.036, -3.561], [0.0, 1.259, -2.67], [0.0, 3.777, -2.67], [0.0, 6.294, -2.67], [2.518, 1.259, -2.67], [2.518, 3.777, -2.67], [2.518, 6.294, -2.67], [5.036, 1.259, -2.67], [5.036, 3.777, -2.67], [5.036, 6.294, -2.67], [1.259, 6.294, -1.78], [1.259, 1.259, -1.78], [1.259, 3.777, -1.78], [3.777, 6.294, -1.78], [3.777, 1.259, -1.78], [3.777, 3.777, -1.78], [6.294, 6.294, -1.78], [6.294, 1.259, -1.78], [6.294, 3.777, -1.78], [1.259, 7.553, -0.89], [1.259, 2.518, -0.89], [1.259, 5.036, -0.89], [3.777, 7.553, -0.89], [3.777, 2.518, -0.89], [3.777, 5.036, -0.89], [6.294, 7.553, -0.89], [6.294, 2.518, -0.89], [6.294, 5.036, -0.89], [2.518, 5.036, 0.0], [2.518, 0.0, 0.0], [2.518, 2.518, 0.0], [5.036, 5.036, 0.0], [5.036, 0.0, 0.0], [5.036, 2.518, 0.0], [7.553, 5.036, 0.0], [7.553, 0.0, 0.0], [7.553, 2.518, 0.0], [2.518, 6.294, 0.89], [2.518, 1.259, 0.89], [2.518, 3.777, 0.89], [5.036, 6.294, 0.89], [5.036, 1.259, 0.89], [5.036, 3.777, 0.89], [7.553, 6.294, 0.89], [7.553, 1.259, 0.89], [7.553, 3.777, 0.89], [3.777, 3.777, 1.78], [3.777, 6.294, 1.78], [3.777, 1.259, 1.78], [6.294, 3.777, 1.78], [6.294, 6.294, 1.78], [6.294, 1.259, 1.78], [1.259, 3.777, 1.78], [1.259, 6.294, 1.78], [1.259, 1.259, 1.78], [3.777, 5.036, 2.67], [3.777, 7.553, 2.67], [3.777, 2.518, 2.67], [6.294, 5.036, 2.67], [6.294, 7.553, 2.67], [6.294, 2.518, 2.67], [1.259, 5.036, 2.67], [1.259, 7.553, 2.67], [1.259, 2.518, 2.67], [5.036, 2.518, 3.561], [5.036, 5.036, 3.561], [5.036, 0.0, 3.561], [7.553, 2.518, 3.561], [7.553, 5.036, 3.561], [7.553, 0.0, 3.561], [2.518, 2.518, 3.561], [2.518, 5.036, 3.561], [2.518, 0.0, 3.561], [-0.004, 3.761, 4.44], [7.548, 6.309, 4.438], [5.033, 3.762, 4.439], [2.519, 6.308, 4.442], [5.038, 6.308, 4.438], [2.517, 3.761, 4.442], [5.041, 1.259, 4.472], [2.522, 1.26, 4.472], [7.55, 1.258, 4.472], [3.781, 6.31, 5.32], [1.254, 3.762, 5.32], [6.291, 3.76, 5.321], [3.777, 3.762, 5.322], [6.293, 6.307, 5.321], [1.254, 6.307, 5.317], [3.78, 1.261, 5.378], [6.296, 1.259, 5.38], [1.261, 1.26, 5.374], [1.253, 5.035, 6.15], [3.777, 5.036, 6.15], [6.292, 5.033, 6.153], [3.773, 2.524, 6.278], [3.775, -0.005, 6.272], [6.293, 2.524, 6.276], [6.295, 7.543, 6.269], [1.263, 2.52, 6.274], [1.261, 7.547, 6.268], [2.514, 5.04, 6.982], [7.545, 5.037, 6.999], [5.037, 5.039, 6.998], [5.037, 2.542, 7.178], [5.038, 7.533, 7.172], [7.554, 7.532, 7.168], [7.552, 2.542, 7.176], [2.518, 2.542, 7.196], [2.518, 7.538, 7.188], [2.512, 3.879, 7.968], [2.516, 6.202, 7.963], [5.034, 3.884, 7.982], [7.546, 3.879, 7.983], [7.545, 6.196, 7.978], [5.04, 6.198, 7.982], [5.047, 1.253, 8.111], [-0.004, 1.253, 8.109], [2.524, 1.264, 8.137], [1.268, 4.238, 8.789], [3.749, 4.236, 8.784], [3.75, 5.837, 8.784], [1.279, 5.846, 8.78], [6.29, 4.237, 8.84], [6.294, 5.85, 8.844], [3.808, 1.243, 9.003], [1.25, 1.255, 8.988], [6.299, 1.248, 9.04], [0.099, 2.933, 10.315], [4.888, 2.893, 10.281], [0.175, 7.213, 10.252], [4.889, 7.106, 10.322], [2.491, 5.02, 10.612], [2.501, 1.403, 10.838], [7.726, 5.634, 12.483], [5.92, 1.25, 12.487], [3.098, 7.037, 12.578], [4.482, 4.416, 12.566], [1.611, 3.124, 12.662], [0.769, 0.568, 13.809], [5.405, 6.547, 13.996], [2.319, 5.099, 14.198], [6.787, 3.522, 13.955], [3.82, 2.02, 13.988], [1.523, 2.763, 15.992], [6.106, 1.27, 15.986], [3.057, 7.366, 15.997], [7.586, 5.846, 16.01], [4.619, 4.272, 16.028], [2.316, 5.033, 17.648], [6.851, 3.529, 17.683], [3.803, 2.03, 17.68], [0.815, 0.526, 17.671], [5.304, 6.564, 17.65], [1.515, 2.776, 19.34], [6.109, 1.239, 19.332], [3.032, 7.297, 19.329], [7.6, 5.82, 19.341], [4.594, 4.32, 19.304], [2.327, 5.117, 21.33], [6.854, 3.533, 21.358], [3.785, 2.03, 21.136], [0.756, 0.483, 21.51], [5.353, 6.49, 21.374]]}}, {"contact_face": "(001)", "contact_strains_percent": [6.8, 6.8], "area_angstrom2": 25.4, "formula": "C88Pd6Zr12", "electron_barrier_eV": 3.67, "hole_barrier_eV": 1.63, "interface_energy_J_per_m2": 2.33, "k_mesh": [6, 6, 1], "largest_force_eV_per_angstrom": 0.296, "relaxation_settled": true, "thickest_mixed_layer_angstrom": 0.0, "contact_atoms": 18, "contact_atoms_over_3.6_angstrom_from_the_semiconductors": 14, "structure_from_the_learned_potential": {"lattice_angstrom": [[5.035, 0.0, 0.0], [0.0, 5.035, 0.0], [2.52, 1.244, 35.231]], "species": ["Zr", "Zr", "Pd", "Pd", "Zr", "Zr", "C", "C", "C", "C", "C", "C", "C", "C", "C", "C", "C", "C", "C", "C", "C", "C", "C", "C", "C", "C", "C", "C", "C", "C", "C", "C", "C", "C", "C", "C", "C", "C", "C", "C", "C", "C", "C", "C", "C", "C", "C", "C", "C", "C", "C", "C", "C", "C", "C", "C", "C", "C", "C", "C", "C", "C", "C", "C", "C", "C", "C", "C", "C", "C", "C", "C", "C", "C", "C", "C", "C", "C", "C", "C", "C", "C", "C", "C", "C", "C", "C", "C", "C", "C", "C", "C", "C", "C", "Zr", "Zr", "Pd", "Pd", "Zr", "Zr", "Zr", "Zr", "Pd", "Pd", "Zr", "Zr"], "cartesian_positions_angstrom": [[4.732, 0.003, -13.778], [2.09, 2.526, -13.601], [4.528, 2.517, -12.327], [2.522, 0.017, -12.122], [0.037, 5.024, -10.626], [2.57, 2.505, -10.227], [0.87, 3.768, -8.86], [4.175, 1.246, -8.861], [0.868, 1.255, -8.858], [4.174, 3.773, -8.858], [1.167, 2.514, -8.031], [3.87, 2.509, -8.034], [1.177, -0.007, -8.015], [3.865, -0.006, -8.017], [2.524, -0.004, -7.194], [2.518, 2.509, -7.187], [0.001, 5.036, -7.025], [0.002, 2.52, -7.025], [2.519, 3.771, -6.273], [2.52, 1.253, -6.27], [0.001, 1.257, -6.177], [0.004, 3.778, -6.176], [1.273, 1.258, -5.333], [3.766, 1.258, -5.331], [1.274, 3.776, -5.332], [3.768, 3.777, -5.333], [1.271, 2.518, -4.449], [3.764, 2.519, -4.45], [3.765, -0.002, -4.448], [1.271, -0.001, -4.448], [2.518, 2.518, -3.561], [2.518, 0.0, -3.561], [0.0, 2.518, -3.561], [0.0, 0.0, -3.561], [2.518, 3.777, -2.67], [2.518, 1.259, -2.67], [0.0, 3.777, -2.67], [0.0, 1.259, -2.67], [3.777, 1.259, -1.78], [3.777, 3.777, -1.78], [1.259, 1.259, -1.78], [1.259, 3.777, -1.78], [3.777, 2.518, -0.89], [3.777, 5.036, -0.89], [1.259, 2.518, -0.89], [1.259, 5.036, -0.89], [0.0, 0.0, 0.0], [0.0, 2.518, 0.0], [2.518, 0.0, 0.0], [2.518, 2.518, 0.0], [0.0, 1.259, 0.89], [0.0, 3.777, 0.89], [2.518, 1.259, 0.89], [2.518, 3.777, 0.89], [1.259, 3.777, 1.78], [1.259, 1.259, 1.78], [3.777, 3.777, 1.78], [3.777, 1.259, 1.78], [1.259, 0.0, 2.67], [1.259, 2.518, 2.67], [3.777, 0.0, 2.67], [3.777, 2.518, 2.67], [2.518, 2.518, 3.561], [2.518, 0.0, 3.561], [5.036, 2.518, 3.561], [5.036, 0.0, 3.561], [2.516, 1.261, 4.444], [2.519, 3.775, 4.445], [0.002, 1.26, 4.453], [-0.001, 3.775, 4.453], [3.763, 1.263, 5.335], [1.272, 3.77, 5.336], [3.764, 3.782, 5.341], [1.272, 1.258, 5.333], [1.27, 5.034, 6.224], [3.766, 2.52, 6.219], [3.765, 0.004, 6.229], [1.273, 2.515, 6.22], [0.0, 5.035, 7.068], [5.038, 2.523, 7.064], [2.519, 2.516, 7.166], [2.517, 5.032, 7.168], [5.035, 1.265, 7.922], [5.039, 3.78, 7.919], [2.517, 1.254, 8.086], [2.526, 3.773, 8.09], [1.179, 3.776, 8.91], [3.867, 3.777, 8.912], [1.166, 1.256, 8.928], [3.867, 1.26, 8.93], [0.864, -0.001, 9.754], [0.866, 2.514, 9.748], [4.173, -0.002, 9.751], [4.168, 2.52, 9.752], [2.564, 1.253, 11.115], [0.034, 3.766, 11.517], [2.514, 3.773, 13.019], [4.524, 1.251, 13.222], [2.082, 1.249, 14.484], [4.732, 3.764, 14.667], [2.164, 3.766, 16.494], [4.669, 1.249, 16.498], [2.168, 1.253, 18.059], [4.68, 3.772, 18.062], [2.154, 3.767, 19.621], [4.686, 1.249, 19.625]]}, "structure_relaxed_in_r2scan": {"lattice_angstrom": [[5.035, 0.0, 0.0], [0.0, 5.035, 0.0], [2.543, 1.24, 35.185]], "species": ["Zr", "Zr", "Pd", "Pd", "Zr", "Zr", "C", "C", "C", "C", "C", "C", "C", "C", "C", "C", "C", "C", "C", "C", "C", "C", "C", "C", "C", "C", "C", "C", "C", "C", "C", "C", "C", "C", "C", "C", "C", "C", "C", "C", "C", "C", "C", "C", "C", "C", "C", "C", "C", "C", "C", "C", "C", "C", "C", "C", "C", "C", "C", "C", "C", "C", "C", "C", "C", "C", "C", "C", "C", "C", "C", "C", "C", "C", "C", "C", "C", "C", "C", "C", "C", "C", "C", "C", "C", "C", "C", "C", "C", "C", "C", "C", "C", "C", "Zr", "Zr", "Pd", "Pd", "Zr", "Zr", "Zr", "Zr", "Pd", "Pd", "Zr", "Zr"], "cartesian_positions_angstrom": [[4.628, 0.01, -13.766], [2.0, 2.532, -13.602], [4.42, 2.52, -12.361], [2.424, 0.019, -12.226], [0.024, 5.032, -10.621], [2.545, 2.513, -10.232], [0.864, 3.776, -8.863], [4.175, 1.252, -8.862], [0.861, 1.255, -8.86], [4.177, 3.776, -8.86], [1.162, 2.516, -8.022], [3.874, 2.512, -8.022], [1.179, -0.002, -8.014], [3.856, -0.003, -8.013], [2.517, -0.004, -7.202], [2.521, 2.518, -7.19], [0.0, 5.034, -7.031], [-0.001, 2.516, -7.021], [2.516, 3.777, -6.278], [2.52, 1.254, -6.281], [0.001, 1.256, -6.178], [-0.0, 3.776, -6.175], [1.273, 1.258, -5.34], [3.767, 1.256, -5.338], [1.272, 3.773, -5.337], [3.762, 3.775, -5.338], [1.274, 2.515, -4.448], [3.761, 2.516, -4.449], [3.765, -0.002, -4.448], [1.27, -0.001, -4.451], [2.518, 2.518, -3.561], [2.518, 0.0, -3.561], [0.0, 2.518, -3.561], [0.0, 0.0, -3.561], [2.518, 3.777, -2.67], [2.518, 1.259, -2.67], [0.0, 3.777, -2.67], [0.0, 1.259, -2.67], [3.777, 1.259, -1.78], [3.777, 3.777, -1.78], [1.259, 1.259, -1.78], [1.259, 3.777, -1.78], [3.777, 2.518, -0.89], [3.777, 5.036, -0.89], [1.259, 2.518, -0.89], [1.259, 5.036, -0.89], [0.0, 0.0, 0.0], [0.0, 2.518, 0.0], [2.518, 0.0, 0.0], [2.518, 2.518, 0.0], [0.0, 1.259, 0.89], [0.0, 3.777, 0.89], [2.518, 1.259, 0.89], [2.518, 3.777, 0.89], [1.259, 3.777, 1.78], [1.259, 1.259, 1.78], [3.777, 3.777, 1.78], [3.777, 1.259, 1.78], [1.259, 0.0, 2.67], [1.259, 2.518, 2.67], [3.777, 0.0, 2.67], [3.777, 2.518, 2.67], [2.518, 2.518, 3.561], [2.518, 0.0, 3.561], [5.036, 2.518, 3.561], [5.036, 0.0, 3.561], [2.518, 1.258, 4.444], [2.521, 3.777, 4.446], [-0.007, 1.26, 4.455], [-0.005, 3.776, 4.456], [3.759, 1.259, 5.345], [1.272, 3.779, 5.338], [3.762, 3.775, 5.346], [1.27, 1.257, 5.335], [1.276, 5.037, 6.228], [3.757, 2.517, 6.232], [3.762, -0.001, 6.232], [1.269, 2.517, 6.224], [0.003, 5.036, 7.068], [5.032, 2.519, 7.067], [2.511, 2.52, 7.177], [2.517, 5.032, 7.177], [5.035, 1.261, 7.913], [5.035, 3.777, 7.924], [2.516, 1.258, 8.096], [2.513, 3.777, 8.111], [1.17, 3.778, 8.921], [3.862, 3.777, 8.917], [1.157, 1.257, 8.915], [3.875, 1.259, 8.913], [0.858, 0.005, 9.76], [0.857, 2.513, 9.757], [4.174, 0.003, 9.757], [4.174, 2.515, 9.757], [2.544, 1.26, 11.127], [0.022, 3.776, 11.516], [2.43, 3.765, 13.123], [4.428, 1.254, 13.255], [2.011, 1.249, 14.498], [4.64, 3.768, 14.661], [2.11, 3.767, 16.442], [4.602, 1.251, 16.471], [2.087, 1.249, 18.028], [4.608, 3.771, 18.052], [2.098, 3.768, 19.609], [4.641, 1.253, 19.638]]}}], "notes_on_the_results": {"notes": ["the search could add or remove atoms at the chemical potentials given, as if from a reservoir, and the interface energy includes what that gained; had the two crystals been their only source, with pure elements left over, the same cells would give 2.50 J/m², or less if those elements reacted in turn"]}, "run_times": ["structure search with the learned potential PET-MAD, 5 runs (94 to 236 atoms): 414 to 1,342 s each on 16 vCPUs (AMD EPYC, Intel Xeon).", "r²SCAN relaxation in our DFT code, 2 runs (106 to 236 atoms): 312 to 530 s each on 16 vCPUs (AMD EPYC).", "r²SCAN single point in our DFT code (236 atoms): 885 s on 16 vCPUs (AMD EPYC).", "r²SCAN single point in our DFT code (106 atoms): 101 s on 16 vCPUs (AMD EPYC)."]}